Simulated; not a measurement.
{"formula": "AgNbS4", "space_group": "P1", "property": "electric field gradients and quadrupole couplings", "method": {"name": "r²SCAN", "program": "dft", "known_error": "In our tests on 74 crystals, 83 quadrupole couplings of various elements lay typically 10% from the measured ones, and within 25% four times in five, though small ones can be far off."}, "notes": ["The gradients are for atoms at rest. Vzz is the tensor's principal value of largest size. A coupling is the size of eQVzz/h, for the isotope's tabulated quadrupole moment Q (Stone, IAEA, INDC(NDS)-0833, 2021). A site's number counts its element's sites in the structure's order.", "The remaining notes are on the crystal's structure and ground state.", "r²SCAN puts Cu's and Ag's filled d levels too high, so such a compound's gap is typically 0.6 to 1.1 eV too narrow, and can close."], "caution": "The crystal's structure or ground state is in some doubt; see the notes after the results.", "values": {"sites": {"Ag1": {"Vzz_1e21_V_per_m2": -16.4, "asymmetry": 0.62}, "Ag2": {"Vzz_1e21_V_per_m2": -16.2, "asymmetry": 0.52}, "Nb1": {"Vzz_1e21_V_per_m2": -7.43, "asymmetry": 0.4, "Vzz_axis": "at 61° to its shortest bond (to S)", "isotope": "93Nb", "quadrupole_coupling_size_MHz": 57.5, "highest_NQR_line_MHz": 9.46}, "Nb2": {"Vzz_1e21_V_per_m2": -7.77, "asymmetry": 0.13, "Vzz_axis": "at 54° to its shortest bond (to S)", "isotope": "93Nb", "quadrupole_coupling_size_MHz": 60.1, "highest_NQR_line_MHz": 10.0}, "S1": {"Vzz_1e21_V_per_m2": 3.28, "asymmetry": 0.8, "isotope": "33S", "quadrupole_coupling_size_MHz": 5.5, "highest_NQR_line_MHz": 3.02}, "S2": {"Vzz_1e21_V_per_m2": 4.69, "asymmetry": 0.72, "isotope": "33S", "quadrupole_coupling_size_MHz": 7.87, "highest_NQR_line_MHz": 4.27}, "S3": {"Vzz_1e21_V_per_m2": 20.4, "asymmetry": 0.05, "isotope": "33S", "quadrupole_coupling_size_MHz": 34.2, "highest_NQR_line_MHz": 17.1}, "S4": {"Vzz_1e21_V_per_m2": 20.8, "asymmetry": 0.18, "isotope": "33S", "quadrupole_coupling_size_MHz": 35.0, "highest_NQR_line_MHz": 17.6}, "S5": {"Vzz_1e21_V_per_m2": 20.4, "asymmetry": 0.2, "isotope": "33S", "quadrupole_coupling_size_MHz": 34.2, "highest_NQR_line_MHz": 17.2}, "S6": {"Vzz_1e21_V_per_m2": 22.1, "asymmetry": 0.1, "isotope": "33S", "quadrupole_coupling_size_MHz": 37.2, "highest_NQR_line_MHz": 18.6}, "S7": {"Vzz_1e21_V_per_m2": 19.2, "asymmetry": 0.12, "isotope": "33S", "quadrupole_coupling_size_MHz": 32.2, "highest_NQR_line_MHz": 16.1}, "S8": {"Vzz_1e21_V_per_m2": 20.9, "asymmetry": 0.22, "isotope": "33S", "quadrupole_coupling_size_MHz": 35.0, "highest_NQR_line_MHz": 17.7}}}, "structure": {"cell": {"a": 6.324, "b": 7.173, "c": 7.199, "alpha": 118.23, "beta": 96.92, "gamma": 97.14}, "sites": [["Ag", "1a", 0, 0, 0], ["Ag", "1a", 0.0369, 0.4321, 0.5936], ["Nb", "1a", 0.1982, 0.7359, 0.3118], ["Nb", "1a", 0.7445, 0.7332, 0.3103], ["S", "1a", 0.0212, 0.0507, 0.3675], ["S", "1a", 0.0181, 0.787, 0.625], ["S", "1a", 0.3988, 0.5151, 0.0171], ["S", "1a", 0.4566, 0.8335, 0.1013], ["S", "1a", 0.4838, 0.63, 0.5108], ["S", "1a", 0.5439, 0.9539, 0.6115], ["S", "1a", 0.9048, 0.3979, 0.1443], ["S", "1a", 0.9015, 0.5619, 0.9726]], "relaxed_in": "r²SCAN", "starting_structure": "a calculated one from the Alexandria database"}, "ground_state": {"method": "r²SCAN", "program": "dft", "energy_above_hull_meV_per_atom": 71, "magnetic_order": "none"}, "notes_on_the_results": {"notes": ["By Löwdin's projections, Nb1's d orbitals hold 4.03 electrons, and dxy + dx²−y² − (dxz + dyz)/2 − dz² is −0.35, with z along the axis of Vzz; Nb2's d orbitals hold 4.03 electrons, and dxy + dx²−y² − (dxz + dyz)/2 − dz² is −0.35, with z along the axis of Vzz. These counts move charge from anions to cations, so they compare only between sites with like neighbours, and to about 0.03 electron. A positive imbalance makes Vzz more positive, but uneven p orbitals, which aren't counted, often outweigh it.", "The remaining notes are on the crystal's structure and ground state.", "The crystal's relaxation moved far from the starting structure."]}, "run_times": {"this_property": ["r²SCAN single point with electric field gradients (12 atoms, 150 k-points): 11 s on 16 vCPUs (AMD EPYC).", "r²SCAN single point (12 atoms, 150 k-points): 16 s on 16 vCPUs (AMD EPYC).", "Together these used 7.2 vCPU-minutes."]}}